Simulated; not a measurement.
{"formula": "GdMgAu", "space_group": "P-62m", "property": "relaxed structure and formation energy", "method": {"name": "r²SCAN", "program": "our DFT code", "known_error": "On alloys and other crystals with few anions or none in our tests, it missed measured formation enthalpies by 0.05 eV per atom and volumes by 1.5% on average. Its competing phases and elements may have used one too. Put on one zero, their energies agreed within 0.13 meV per atom in nine of ten, but about one magnetic run in fifty ended in another state."}, "notes": ["A learned potential took the relaxation's first steps, and DFT finished it. No distortion of lower symmetry was looked for, except any that an order of spins or orbitals brings, so the crystal may be unstable against one.", "The values with spin–orbit coupling rest on a further run, with no atom moved and the spins started along c. All the others leave it out. In our tests on six compounds, our DFT code and VASP differed by 0.01 eV per atom on average in the coupling's effect on the formation energy.", "The hull is built from a list of measured and predicted phases of these elements, in the same method. Most of those were relaxed by a learned potential and then loosely by DFT, which in a few left the potential's cell as it was.", "In our tests the cohesive energies of 22 transition metals missed by 0.4 eV per atom on average, and a compound carries its elements' errors in proportion.", "The states at the Fermi level are averaged over about 0.1 eV.", "A label such as Au1 counts that element's sites, in the structure's order.", "The formation energy is relative to ferromagnetic hcp Gd, hcp Mg and fcc Au.", "Our list of phases has no other structure of this formula, so none was compared.", "r²SCAN can choose the wrong magnetic order in a metal."], "caution": "Some of these results are doubtful; see the notes after them.", "structure": {"cell": {"a": 7.561, "c": 4.193}, "sites": [["Gd", "3f", 0.413, 0, 0], ["Mg", "3g", 0.7575, 0, 0.5], ["Au", "1a", 0, 0, 0], ["Au", "2d", "1/3", "2/3", 0.5]], "relaxed_in": "r²SCAN", "before_relaxation": {"source": "a measured one from the Crystallography Open Database", "space_group": "P-62m", "cell": {"a": 7.563, "c": 4.127}, "sites": [["Gd", "3f", 0.4125, 0, 0], ["Mg", "3g", 0.754, 0, 0.5], ["Au", "1a", 0, 0, 0], ["Au", "2d", "1/3", "2/3", 0.5]]}}, "values": {"formation_energy_eV_per_atom": -0.692, "energy_above_hull_meV_per_atom": 0, "cohesive_energy_eV_per_atom": 3.74, "band_gap_eV": 0.0, "states_at_fermi_level_per_eV_per_atom": 0.69, "unenhanced_sommerfeld_coefficient_mJ_per_K2_per_mol_of_atoms": 1.61, "density_g_per_cm3": 9.08, "volume_Å3_per_atom": 23.07, "magnetic_order": "antiferromagnetic", "kind_of_order_is_decided_in_this_method": false, "net_moment_μB_per_formula_unit": 0.0, "formation_energy_with_spin_orbit_eV_per_atom": -0.723, "band_gap_with_spin_orbit_eV": 0.0, "states_at_fermi_level_with_spin_orbit_per_eV_per_atom": 0.63, "dimensions_of_bonding": 3, "is_polar": false, "nearest_neighbours_Å": {"Mg–Au": 2.79, "Gd–Au": 3.1}, "neighbours": {"Gd": "5 Au (4 at 3.10 and 1 at 3.12 Å) and 6 Mg (2 at 3.34 and 4 at 3.43 Å)", "Mg": "4 Au (2 at 2.79 and 2 at 2.92 Å), 2 Mg at 3.18 Å and 6 Gd (2 at 3.34 and 4 at 3.43 Å)", "Au1": "6 Mg at 2.79 Å and 3 Gd at 3.12 Å", "Au2": "3 Mg at 2.92 Å and 6 Gd at 3.10 Å"}, "shortest_distances_of_other_pairs_Å": {"Gd–Gd": 3.95}, "lowest_mixture_of_other_formulas": [{"formula": "GdMg2Au", "space_group": "Cmcm", "share_of_atoms": 0.667, "formation_energy_eV_per_atom": -0.52, "structure_is_from": "Alexandria"}, {"formula": "GdAu", "space_group": "Cmcm", "share_of_atoms": 0.333, "formation_energy_eV_per_atom": -0.883, "structure_is_by_analogy": true}], "energy_above_that_mixture_meV_per_atom": -51}, "measured": ["Measured at an unlisted temperature: a = 7.563 Å and c = 4.127 Å (Łątka et al., Solid State Sciences, 2004; COD 1510159). The relaxed volume is 1.6% larger. In the measured cell, the relaxed fractional coordinates put every atom within 0.03 Å of its measured place.", "The measured magnetic order is antiferromagnetic, perhaps canted at the lowest temperatures, by magnetisation and heat capacity, on a polycrystal (Hartmann et al., arXiv:cond-mat/0508528, 2005).", "The measured Néel temperature is about 81 K, by heat capacity, on a polycrystal (Hartmann et al., arXiv:cond-mat/0508528, 2005).", "A real order can be non-collinear, or repeat over a longer distance than any of the few arrangements that are calculated.", "Measured: volume 22.72 Å³/atom (diffraction)."], "notes_on_the_results": {"notes": ["The relaxed crystal is itself among the listed phases, one from the Materials Project, and the Materials Project or the COD lists a sample in its space group.", "The magnetic order is undecided, since the lowest states are too close to rank with confidence.", "A non-collinear magnetic order, of which none was calculated, is likely to be lower.", "In its magnetic order, a distortion strains the crystal by up to 0.3% and shifts atoms by up to 0.02 Å, which is averaged out in the structure that is given."]}, "run_times": {"relaxation_and_ground_state": ["Our DFT code, r²SCAN single point, 7 runs (9 atoms, spin-polarised): from 19 s (54 k-points) to 70 s (588 k-points) on 4 vCPUs (AMD EPYC), summing to 4.9 min.", "Our DFT code, r²SCAN single point, 10 runs (spin-polarised): from 16 s (18 atoms, 5×5×5 k-mesh, light settings) to 1.9 min (18 atoms, 288 k-points) on 16 vCPUs (AMD EPYC), summing to 8.9 min.", "Our DFT code, r²SCAN relaxation, 4 runs (spin-polarised): from 24 s (9 atoms, 225 k-points, 5 steps) to 4.7 min (18 atoms, 288 k-points, 6 steps) on 16 vCPUs (AMD EPYC), summing to 7.4 min.", "Our DFT code, r²SCAN single point with band energies (18 atoms, 288 k-points, bands at 185 k-points, spin-polarised): 3.9 min on 16 vCPUs (AMD EPYC).", "Our DFT code, r²SCAN single point with density of states (18 atoms, 48 k-points, 384-point k-mesh for the density of states, spin-polarised): 80 s on 16 vCPUs (AMD EPYC).", "Our DFT code, r²SCAN+SOC single point with density of states (18 atoms, 48 k-points, 384-point k-mesh for the density of states): 22 min on 16 vCPUs (AMD EPYC).", "Together these used 12 vCPU-hours."]}}